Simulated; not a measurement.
{"fragment": "MoI3", "formula": "MoI3", "face": "Mo(111)", "about": "Part of a network of reactions for the thermal atomic layer deposition of Mo on itself. The slab was cut from the crystal at rev-vdW-DF2's lattice (a = 3.149 Å), and is 9.7 Å thick, with its lowest 50% of atoms held. In rev-vdW-DF2 its surface energy is 8% above that of the lowest face that was tried, (110). In rev-vdW-DF2's tests of this slab with Cl, CO and an adatom, a finer k-mesh than the energies' moved an energy of adsorption by up to 0.03 eV (1.5%), a wider cell (where the site was the same) by 0.010 eV (0.6%), and more held layers by 0.06 eV (3.7%), where the percentages are of those energies' mean size.", "method": "Plane-wave PAW DFT. rev-vdW-DF2 made the structures and vibrations, from starts that learned potentials proposed, and r²SCAN+rVV10, optB88-vdW and RPBE are single points on those structures. optB88-vdW is close kin to rev-vdW-DF2, so their agreement shows little, and RPBE has no dispersion, so it binds large fragments too weakly. A star marks what is adsorbed. Each fragment is alone in its cell on a clean face, where a film that grows is crowded and rough. Energies are electronic, with no zero-point energy unless they say so. The slab is Mo84, with its lowest 42 atoms held, in a cell of 1.20 nm² by 25 Å, with a dipole correction. Its k-mesh is 2×2 shifted for structures and 3×3 shifted for energies, which are extrapolated from a Gaussian smearing of 0.2 eV. Each energy had a search for lower electronic states. rev-vdW-DF2's also tested for a magnet, and the other methods have spin only where it found one. Free molecules and solids were relaxed in rev-vdW-DF2 too, in cells and meshes of their own, and each method has one cutoff for them and the slab. Atoms count as bonded within 1.22 times the sum of their covalent radii plus 0.1 Å, and hollows of different stacking aren't told apart. Wavenumbers are with the slab held still, so by the reduced mass the stretch of a bond to one of its atoms is too low, by up to about half where that atom is much the lighter.", "search": "The learned potential PET-MAD relaxed 112 starts, which were made by docking it at random sites. It then tried 64 changes to the lowest. Another learned potential relaxed 144 more starts. DFT relaxed 3 of the proposed structures.", "known_errors": ["Against 9 binding energies of H, O and small molecules on Ru, Rh and Ir, derived from measurements, the mean absolute error was 0.33 eV (29% of the mean size) in rev-vdW-DF2, 0.49 (43%) in r²SCAN+rVV10, 0.33 (29%) in optB88-vdW and 0.29 (25%) in RPBE. In rev-vdW-DF2, all of them were too strong. RPBE's error is mostly that of NH₃ and two alkanes, which it binds too weakly or not at all. In rev-vdW-DF2, 7 differences between them of over 0.2 eV (0.61 on average) were 25% off, and 100% had the right sign. So rev-vdW-DF2 missed our pass mark (0.2 eV and 25%, with differences under 50% off and 85% right in sign). Trends between faces are barely tested. No measured case had a halogen, a precursor or a large ligand, or was on Mo or a compound.", "In all 26 whole reactions that were checked against tabulated enthalpies (of metal halides, carbonyls and RuO₄), all four methods put the way from the gaseous precursor to the film too far uphill, by a mean 1.6 to 1.9 eV a molecule (47% to 57% of the mean size). Their spread doesn't show this error, and how it's shared among the steps is unknown.", "A random 75 early fragments were searched again, about three times as hard and from another seed. In rev-vdW-DF2 that found a state over 0.1 eV lower (3% of a mean formation energy) in 6 of them, by at most 0.8 eV. The larger ones among them had had about 50 to 65 starts on PET-MAD, where later ones have 112."], "first_starts_that_became_something_else_on_PET-MAD": {"MoI2* + I*": 29, "MoI* + 2 I*": 9}, "adsorption_energy_eV": {"reaction": "MoI3(g) → MoI3*", "unpaired_electrons_in_the_gas": 3, "rev-vdW-DF2": -8.55, "r²SCAN+rVV10": -8.81, "optB88-vdW": -8.28, "RPBE": -6.45, "range": "2.36 eV, 29% of their mean size (0.53 eV without RPBE)", "signs": "agree"}, "formation_energy_eV": {"reaction": "Mo(solid) + 3 HI(g) → MoI3* + 1.5 H2(g)", "rev-vdW-DF2": -7.67, "r²SCAN+rVV10": -8.39, "optB88-vdW": -7.69, "RPBE": -6.1, "range": "2.29 eV, 31% of their mean size (0.72 eV without RPBE)", "signs": "agree"}, "desorption": {"about": "Whole, by detailed balance with an ideal gas, assuming that every collision sticks with no barrier, on 15 sites a nm². It may react sooner. The adsorbate's atoms vibrate harmonically on a rigid slab, with imaginary modes and those under 50 cm⁻¹ raised to that, which understates the entropy of what is loosely bound.", "°C": [200, 300, 400], "rev-vdW-DF2_zero_point_change_on_adsorbing_eV": 0.02, "free_energy_of_adsorption_at_10_Pa_eV": {"rev-vdW-DF2": [-7.07, -6.77, -6.48], "r²SCAN+rVV10": [-7.33, -7.03, -6.74], "optB88-vdW": [-6.8, -6.5, -6.21], "RPBE": [-4.96, -4.67, -4.38]}, "log10_rate_constant_per_s": {"rev-vdW-DF2": [-71.7, -56.0, -45.0], "r²SCAN+rVV10": [-74.5, -58.3, -47.0], "optB88-vdW": [-68.8, -53.7, -43.0], "RPBE": [-49.3, -37.5, -29.3], "range": [25.2, 20.8, 17.7], "range_without_RPBE": [5.7, 4.6, 4.0]}}, "in_rev-vdW-DF2": {"bonded": "Mo to 7 Mo; I to 3 Mo (×3)", "bonds_to_the_slab_Å": {"Mo1–Mo(s)": [2.43, 2.76, 2.77, 2.77, 2.99, 2.99, 3.0], "I2–Mo(s)": [2.86, 2.92, 3.33], "I3–Mo(s)": [2.87, 2.92, 3.34], "I4–Mo(s)": [2.86, 2.92, 3.32]}, "own_bonds_Å": {"Mo1–I2": 2.97, "Mo1–I3": 2.97, "Mo1–I4": 2.97}, "bader_charge_e": -1.13, "bader_charges_e": {"Mo1": 0.17, "I2": -0.43, "I3": -0.43, "I4": -0.43}, "work_function_eV": {"clean": 4.27, "with_it": 4.1}, "d_band_centre_of_the_bonded_atoms_when_clean_eV": -0.15, "largest_move_of_a_slab_atom_Å": 0.15, "wavenumbers_cm-1": "43 43 49 55 55 58 106 107 110 149 150 213", "poses_and_their_eV_above_it_on_the_structures_mesh": [["Mo to 7 Mo; I to 3 Mo (×3)", 0.0], ["Mo to 7 Mo; I to 3 Mo (×3)", 0.04], ["Mo to 7 Mo; I to 1 Mo (×3)", 0.87]], "structure_Å": "Mo1 0.00 0.00 0.87; I2 -2.69 -0.11 2.12; I3 1.44 -2.27 2.12; I4 1.25 2.38 2.12; Mo(s) 0.00 0.00 -1.57; Mo(s) -2.52 0.50 -0.67; Mo(s) 0.82 -2.44 -0.67; Mo(s) 1.70 1.92 -0.67; Mo(s) -0.87 2.51 0.12; Mo(s) 2.62 -0.50 0.12; Mo(s) -1.74 -2.02 0.11; Mo(s) -5.05 0.98 0.05; Mo(s) 1.67 -4.87 0.05; Mo(s) 3.38 3.88 0.05"}, "run_times": ["a search for a fragment's poses with the learned potential PET-MAD (88 atoms): 820 s on 16 vCPUs (Intel Xeon).", "relaxations with a learned potential, and not DFT (88 atoms): 23 s on one shared H100.", "rev-vdW-DF2 relaxation of a slab, 4 runs (84 to 88 atoms): 71 to 428 s each on 16 vCPUs (AMD EPYC, Intel Xeon).", "rev-vdW-DF2 single point on a slab, with a search for lower electronic states, 3 runs (84 to 88 atoms): 55 to 1,492 s each on 16 vCPUs (AMD EPYC, Intel Xeon).", "r²SCAN+rVV10 single point on a slab, with a search for lower electronic states, 2 runs (84 to 88 atoms): 183 to 400 s each on 16 vCPUs (AMD EPYC, Intel Xeon).", "optB88-vdW single point on a slab, with a search for lower electronic states, 2 runs (84 to 88 atoms): 81 to 167 s each on 16 vCPUs (Intel Xeon).", "RPBE single point on a slab, with a search for lower electronic states, 2 runs (84 to 88 atoms): 70 to 168 s each on 16 vCPUs (AMD EPYC, Intel Xeon).", "rev-vdW-DF2 force constants of an adsorbate by finite differences in the DFT code (88 atoms): 454 s on 16 vCPUs (AMD EPYC)."]}